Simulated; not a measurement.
{"formula": "Sr6GaN5", "space_group": "P6_3/mcm", "property": "phonon spectrum", "method": {"name": "harmonic phonons by finite displacements in r²SCAN", "program": "The DFT code for the forces and phonopy 4.13 for the interpolation, with our own scripts for the force constants and sums", "known_error": "In our tests of r²SCAN on insulators without moments, the highest optical frequency at Γ, without any longitudinal shift, was typically 1.3% from the measured one (91 crystals) and the entropy at 298 K 1.2% (62), with nine in ten within about 6 and 4%, but one soft polar mode was 30% too low."}, "notes": ["The force constants are from frozen waves at 4 distinct wavevectors, on a superlattice that is at least 13 Å across.", "The LO–TO splitting is from Born charges and ε∞ found by perturbation theory with r²SCAN.", "The sums over the modes are given whether or not the crystal survives to each temperature, and leave out anharmonicity and thermal expansion.", "An instability between the calculated wavevectors could be missed, as could a weak one to a uniform strain.", "The Debye temperature is that of a Debye spectrum with the same mean frequency, and can lie far from the usual one, which rests on the sound waves.", "The dispersion's lines are in the reciprocal axes of the conventional cell, and run from Γ up to the wave that doubles the primitive cell. A point with * is interpolated, which is least sure for the lowest branches, and can make a real mode imaginary. At ζ = 0 the longitudinal modes have their shift for that direction."], "structure": {"cell": {"a": 6.671, "c": 12.989}, "sites": [["Sr", "12k", 0.4077, 0, 0.1241], ["Ga", "2a", 0, 0, 0.25], ["N", "4d", "1/3", "2/3", 0], ["N", "6g", 0.7161, 0, 0.25]], "relaxed_in": "r²SCAN", "starting_structure": "a measured one from the Crystallography Open Database"}, "values": {"has_imaginary_modes": false, "highest_frequency_cm-1": 656, "optical_frequencies_at_gamma_cm-1": [45, 45, 61, 61, 75, 75, 79, 79, 86, 93, 111, 113, 113, 117, 123, 127, 127, 128, 128, 139, 139, 139, 150, 150, 152, 152, 154, 160, 162, 162, 166, 175, 188, 192, 192, 192, 192, 195, 212, 218, 218, 220, 220, 234, 241, 270, 287, 287, 297, 297, 300, 300, 305, 305, 330, 330, 376, 378, 378, 386, 386, 434, 482, 592, 592, 594, 594, 645, 646], "frequencies_at_zone_boundary_cm-1": {"A": [27, 27, 27, 27, 68, 68, 68, 68, 69, 69, 89, 89, 97, 97, 97, 97, 114, 114, 128, 128, 128, 128, 143, 143, 143, 143, 160, 160, 160, 160, 162, 162, 168, 168, 182, 182, 191, 191, 191, 191, 202, 202, 219, 219, 219, 219, 238, 238, 290, 290, 290, 290, 300, 300, 319, 319, 319, 319, 375, 375, 382, 382, 382, 382, 480, 480, 593, 593, 593, 593, 646, 646], "M": [30, 60, 67, 68, 72, 80, 84, 88, 91, 94, 96, 106, 109, 112, 113, 115, 120, 124, 124, 125, 134, 135, 138, 140, 141, 142, 144, 148, 151, 152, 157, 159, 166, 167, 167, 174, 179, 179, 182, 192, 195, 199, 204, 207, 219, 230, 232, 235, 269, 279, 288, 288, 292, 295, 296, 314, 349, 349, 370, 379, 389, 394, 399, 399, 405, 407, 599, 603, 612, 623, 654, 654], "L": [49, 49, 77, 77, 78, 78, 85, 85, 94, 94, 98, 98, 99, 99, 112, 112, 121, 121, 122, 122, 136, 136, 136, 136, 148, 148, 148, 148, 151, 151, 163, 163, 167, 167, 172, 172, 177, 177, 186, 186, 196, 196, 202, 202, 226, 226, 234, 234, 274, 274, 289, 289, 293, 293, 305, 305, 350, 350, 372, 372, 393, 393, 399, 399, 406, 406, 601, 601, 618, 618, 654, 654]}, "dispersion_cm-1": {"(ζ, 0, 0)": {"ζ = 0": [0, 0, 0, 45, 45, 61, 61, 75, 75, 79, 79, 86, 93, 111, 113, 113, 117, 123, 127, 127, 128, 132, 139, 139, 143, 150, 150, 152, 152, 154, 160, 162, 162, 166, 175, 188, 192, 192, 192, 195, 204, 212, 218, 218, 220, 220, 234, 241, 270, 287, 297, 297, 300, 300, 305, 305, 330, 330, 376, 378, 378, 379, 386, 386, 434, 482, 592, 594, 594, 637, 645, 646], "ζ = 1/4*": [26, 41, 50, 63, 68, 72, 75, 75, 76, 83, 88, 99, 103, 104, 108, 114, 119, 124, 124, 127, 131, 137, 139, 140, 141, 145, 147, 147, 150, 156, 158, 166, 167, 168, 170, 177, 181, 189, 189, 192, 196, 207, 218, 218, 224, 225, 227, 235, 274, 280, 292, 295, 295, 296, 299, 319, 321, 334, 373, 378, 385, 389, 393, 396, 419, 448, 595, 598, 608, 630, 649, 650], "ζ = 1/2": [30, 60, 67, 68, 72, 80, 84, 88, 91, 94, 96, 106, 109, 112, 113, 115, 120, 124, 124, 125, 134, 135, 138, 140, 141, 142, 144, 148, 151, 152, 157, 159, 166, 167, 167, 174, 179, 179, 182, 192, 195, 199, 204, 207, 219, 230, 232, 235, 269, 279, 288, 288, 292, 295, 296, 314, 349, 349, 370, 379, 389, 394, 399, 399, 405, 407, 599, 603, 612, 623, 654, 654]}, "(ζ, ζ, 0)": {"ζ = 0": [0, 0, 0, 45, 45, 61, 61, 75, 75, 79, 79, 86, 93, 111, 113, 113, 117, 123, 127, 127, 128, 132, 139, 139, 143, 150, 150, 152, 152, 154, 160, 162, 162, 166, 175, 188, 192, 192, 192, 195, 204, 212, 218, 218, 220, 220, 234, 241, 270, 287, 297, 297, 300, 300, 305, 305, 330, 330, 376, 378, 378, 379, 386, 386, 434, 482, 592, 594, 594, 637, 645, 646], "ζ = 1/3*": [51, 51, 80, 82, 85, 89, 89, 91, 94, 94, 94, 94, 101, 101, 103, 111, 112, 119, 119, 131, 134, 134, 134, 147, 152, 152, 154, 154, 154, 155, 155, 155, 162, 165, 165, 177, 177, 181, 184, 188, 188, 188, 203, 203, 227, 227, 231, 231, 270, 290, 290, 293, 293, 297, 298, 298, 358, 358, 374, 374, 385, 385, 391, 391, 409, 411, 605, 605, 614, 614, 653, 656], "ζ = 1/2": [30, 60, 67, 68, 72, 80, 84, 88, 91, 94, 96, 106, 109, 112, 113, 115, 120, 124, 124, 125, 134, 135, 138, 140, 141, 142, 144, 148, 151, 152, 157, 159, 166, 167, 167, 174, 179, 179, 182, 192, 195, 199, 204, 207, 219, 230, 232, 235, 269, 279, 288, 288, 292, 295, 296, 314, 349, 349, 370, 379, 389, 394, 399, 399, 405, 407, 599, 603, 612, 623, 654, 654]}, "(0, 0, ζ)": {"ζ = 0": [0, 0, 0, 45, 45, 61, 61, 75, 75, 79, 79, 86, 93, 111, 113, 113, 117, 123, 127, 127, 128, 128, 139, 139, 139, 150, 150, 152, 152, 160, 162, 162, 166, 175, 175, 188, 192, 192, 192, 192, 195, 212, 218, 218, 220, 220, 234, 241, 287, 287, 297, 297, 300, 300, 305, 305, 330, 330, 374, 376, 378, 378, 386, 386, 478, 482, 592, 592, 594, 594, 645, 646], "ζ = 1/4*": [14, 14, 35, 39, 39, 63, 63, 73, 73, 85, 85, 87, 92, 101, 108, 108, 112, 116, 127, 127, 130, 130, 138, 138, 149, 149, 154, 154, 155, 161, 162, 162, 165, 174, 178, 186, 191, 191, 192, 192, 197, 209, 218, 218, 219, 219, 235, 240, 288, 288, 293, 293, 300, 300, 310, 310, 327, 327, 374, 376, 379, 379, 385, 385, 479, 481, 592, 592, 594, 594, 645, 646], "ζ = 1/2": [27, 27, 27, 27, 68, 68, 68, 68, 69, 69, 89, 89, 97, 97, 97, 97, 114, 114, 128, 128, 128, 128, 143, 143, 143, 143, 160, 160, 160, 160, 162, 162, 168, 168, 182, 182, 191, 191, 191, 191, 202, 202, 219, 219, 219, 219, 238, 238, 290, 290, 290, 290, 300, 300, 319, 319, 319, 319, 375, 375, 382, 382, 382, 382, 480, 480, 593, 593, 593, 593, 646, 646]}}, "density_of_states": {"bin_width_cm-1": 40, "percent_of_modes": [1, 8, 15, 18, 16, 9, 2, 9, 3, 8, 3, 0, 0, 0, 2, 4, 3]}, "mean_frequency_cm-1": 231, "mean_frequency_by_element_cm-1": {"Sr": 131, "Ga": 218, "N": 354}, "debye_temperature_of_the_mean_frequency_K": 443, "widest_gap_cm-1": 110, "branch_groups": [{"branches": 48, "range_cm-1": [0, 241], "kinetic_energy_percent": {"Sr": 74, "N": 17}}, {"branches": 18, "range_cm-1": [269, 482], "kinetic_energy_percent": {"N": 91}}, {"branches": 4, "range_cm-1": [592, 637], "kinetic_energy_percent": {"N": 86, "Ga": 14}}, {"branches": 2, "range_cm-1": [645, 656], "kinetic_energy_percent": {"N": 99}}], "zero_point_energy_meV_per_atom": 43.0, "vibrational_free_energy_meV_per_atom": {"50 K": 43, "100 K": 39, "200 K": 23, "298 K": -2, "600 K": -121, "1000 K": -337}, "vibrational_entropy_J_per_K_mol_atoms": {"50 K": 2.8, "100 K": 9.4, "200 K": 20.8, "298 K": 29.1, "600 K": 45.3, "1000 K": 57.8}, "isochoric_heat_capacity_J_per_K_mol_atoms": {"50 K": 5.9, "100 K": 13.1, "200 K": 19.5, "298 K": 21.9, "600 K": 24.1, "1000 K": 24.6}, "isochoric_specific_heat_at_298_K_J_per_g_K": 0.396, "mean_on_site_force_constant_N_per_m": {"Sr": 103, "Ga": 279, "N": 122}, "rms_displacement_along_one_axis_at_298_K_Å": {"Sr": 0.095, "Ga": 0.079, "N": 0.103}, "rms_displacement_along_one_axis_at_0_K_Å": {"Sr": 0.042, "Ga": 0.039, "N": 0.065}, "rms_displacement_by_axis_at_298_K_Å": {"Sr": {"c": 0.095, "perpendicular to c": 0.095}, "Ga": {"c": 0.088, "perpendicular to c": 0.074}, "N": {"c": 0.116, "perpendicular to c": 0.097}}}, "ground_state": {"method": "r²SCAN", "program": "dft", "energy_above_hull_meV_per_atom": 0, "magnetic_order": "none"}, "notes_on_the_results": {"notes": ["The optical frequencies at Γ are without the shift of the longitudinal modes, which takes none above the highest.", "The zone's boundary is listed only where a wave doubles the cell. The softest mode there has 82% of its kinetic energy on Sr, and moves the atoms mostly perpendicular to c.", "The remaining notes are on the crystal's structure and ground state.", "At its size, the gap in r²SCAN is typically 20 to 40% too narrow, by our tests, and can be under half the real one."]}, "run_times": {"this_property": ["r²SCAN single point (24 atoms, 144 k-points): 42 s on 4 vCPUs (AMD EPYC).", "r²SCAN single point, 37 runs: from 46 s (24 atoms, 144 k-points) to 2.1 min (48 atoms, 72 k-points) on 16 vCPUs (AMD EPYC), summing to 52 min.", "r²SCAN DFPT permittivity and Born charges with their ground state (24 atoms, 108 k-points, further k-points of its own for the field's response): 93 s on 16 vCPUs (AMD EPYC).", "phonopy, phonon spectrum and thermal properties from given force constants (24 atoms): 5 s on 4 vCPUs (AMD EPYC).", "phonopy, phonon density of states from given force constants (24 atoms): 3 s on 4 vCPUs (AMD EPYC).", "phonopy, phonon dispersion from given force constants (24 atoms): 2 s on 4 vCPUs (AMD EPYC).", "Together these used 14 vCPU-hours."]}}